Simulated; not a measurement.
{"formula": "Fr5Br2Cl3", "space_group": "C2/m", "property": "electric field gradients and quadrupole couplings", "method": {"name": "r²SCAN+rVV10", "program": "dft", "known_error": "In our tests on 74 crystals, 83 quadrupole couplings of various elements lay typically 10% from the measured ones, and within 25% four times in five, though small ones can be far off."}, "notes": ["The gradients are for atoms at rest. Vzz is the tensor's principal value of largest size. A coupling is the size of eQVzz/h, for the isotope's tabulated quadrupole moment Q (Stone, IAEA, INDC(NDS)-0833, 2021). A site's number counts its element's sites in the structure's order.", "We haven't compared a gradient at Fr1, Fr2 and Fr3 with measurement, so the known error doesn't cover it.", "The values leave out spin–orbit coupling.", "The remaining notes are on the crystal's structure and ground state.", "Nearly all the compounds of Fr from which the hull is built are copies of like elements' compounds, so a missing competing phase is likelier than usual.", "The gap of a halide in r²SCAN+rVV10 is typically 25 to 35% too narrow, by our tests.", "With spin–orbit coupling a gap in r²SCAN+rVV10 is usually too narrow, so it needn't be nearer the real one than the gap without."], "caution": "Some of these results are doubtful; see the notes after them.", "values": {"sites": {"Fr1": {"Vzz_1e21_V_per_m2": -20.0, "asymmetry": 0.22}, "Fr2": {"Vzz_1e21_V_per_m2": -8.54, "asymmetry": 0.66}, "Fr3": {"Vzz_1e21_V_per_m2": 4.96, "asymmetry": 0.72}, "Br": {"Vzz_1e21_V_per_m2": 0.88, "asymmetry": 0.0, "isotope": "79Br", "quadrupole_coupling_size_MHz": 6.56, "highest_NQR_line_MHz": 3.28}, "Cl1": {"Vzz_1e21_V_per_m2": -0.82, "asymmetry": 0.95, "Vzz_axis": "at 26° to its shortest bond (to Fr)", "isotope": "35Cl", "quadrupole_coupling_size_MHz": 1.62, "highest_NQR_line_MHz": 0.923}, "Cl2": {"Vzz_1e21_V_per_m2": -0.3, "asymmetry": 0.46, "Vzz_axis": "along b", "isotope": "35Cl", "quadrupole_coupling_size_MHz": 0.597, "highest_NQR_line_MHz": 0.309}}}, "structure": {"cell": {"a": 18.419, "b": 4.827, "c": 13.029, "beta": 126.84}, "sites": [["Fr", "2a", 0, 0, 0], ["Fr", "4i", 0.0974, 0, 0.4168], ["Fr", "4i", 0.2899, 0, 0.1967], ["Br", "4i", 0.3345, 0, 0.7331], ["Cl", "2d", 0, 0.5, 0.5], ["Cl", "4i", 0.114, 0, 0.8706]], "relaxed_in": "r²SCAN+rVV10", "starting_structure": "a guess, made by putting other elements into another crystal's structure, with its cell estimated from like compounds, by learned potentials and a fit to DFT's volumes"}, "ground_state": {"method": "r²SCAN+rVV10", "program": "dft", "energy_above_hull_meV_per_atom": 81, "magnetic_order": "none"}, "notes_on_the_results": {"notes": ["By Löwdin's projections, Cl1's p orbital along the axis of Vzz holds 1.94 electrons, and the two across it 1.94 each on average; Cl2's p orbital along the axis of Vzz holds 1.95 electrons, and the two across it 1.94 each on average. These counts move charge from anions to cations, so they compare only between sites with like neighbours, and to about 0.03 electron. In our tests an imbalance of under 0.2 electron followed the gradient poorly.", "Where the asymmetry is near 1, Vzz's sign and axis say little."]}, "run_times": {"this_property": ["r²SCAN+rVV10 single point with electric field gradients (10 atoms, 96 k-points): 54 s on 16 vCPUs (Intel Xeon).", "r²SCAN+rVV10 single point (10 atoms, 96 k-points): 66 s on 16 vCPUs (Intel Xeon).", "Together these used 32 vCPU-minutes."]}}